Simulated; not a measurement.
{"material": "amorphous SiO₂/largely crystalline HfO₂ with an oxide layer of 75% Sn and 25% Nd", "family": "dipole layers between amorphous silica and largely crystalline hafnia", "design": {"dopant": "Sn", "codopant": "Nd", "share": 25}, "added_cations_1e14_per_cm2": {"Nd": 1.81, "Sn": 5.44}, "method": "Learned potentials made this structure. NEP89 quenched the two films, and PET-MAD relaxed them, and then, with every mass set to 25 u, melted the middle of the stack at 5000 K, held it at 3200 K for 4.5 ps, cooled it to 1400 K in 9 ps and then to 100 K, and relaxed it. r²SCAN in our DFT code at 500 eV (PAW, Γ point, dipole correction) then relaxed it for up to 12 steps, towards 0.12 eV/Å. Atoms tagged 0 stayed where the potentials put them, and those tagged 2 moved as one body. The undoped stacks' and crystalline oxides' values were calculated beforehand in our DFT code, with the same PAW files. A threshold shift is the vacuum step of a blank, which is the same stack with a layer of HfO₂, less this stack's. The learned potential is poor for open 4f shells, so it melted La in place of Nd, and only the DFT relaxation tells the two apart. There Nd is trivalent, with its 4f electrons held in the core, so their levels are left out of the gap.", "check_against_measurements": "This method missed its check: for six elements, differences between mean shifts were 0.32 V off, where 0.25 was allowed and predicting no change gives 0.44. That supports a large change's direction, and not its size. The other quantities are unchecked. No measured shift was compared for Nd. No measured shift was compared for Sn.", "limits": "There is no silicon channel, gate metal or fixed charge, and the layer was put at the interface by hand. The potentials have no explicit long-range electrostatics. PET-MAD's energies favour large dipoles more than r²SCAN's do, so it probably exaggerates differences between layers. The slab's free faces can set its gap. The melt's height is fixed by an assumed volume for each oxide, which the added thickness mostly repeats.", "note": "This is one small glass. Its step scatters from glass to glass by 0.6 to 1.2 V, depending on the layer, so only the mean of many is a prediction. A state's shares are as our DFT code divides it among the atoms, and another division would give other shares.", "caution": "Some of these results are doubtful; see the notes after them.", "zero_of_the_shifts": "The blank only adds HfO₂ to HfO₂, which should shift nothing, yet its vacuum step lies 0.26 ± 0.05 V from that of the stack with no layer, for an unknown cause. So the zero of these shifts is unsure by about that much, and those from the blank were mostly more negative than the measured ones. This layer's mean shift is negative from the blank and positive from the stack with no layer, so the calculation doesn't show which way it moves a threshold.", "threshold_shift_of_all_cells_V": {"mean": -0.174, "standard_error": 0.07, "cells": 122, "mean_from_the_stack_with_no_layer": 0.072}, "r2SCAN": {"vacuum_step_hafnia_less_silica_eV": -1.541, "slab_gap_eV": 3.143, "highest_filled_state_shares": {"Si": 0.0, "O": 0.95, "Hf": 0.02, "Sn": 0.01, "Nd": 0.02}, "lowest_empty_state_shares": {"Si": 0.01, "O": 0.61, "Hf": 0.07, "Sn": 0.3, "Nd": 0.01}, "threshold_shift_V": 0.001, "largest_force_left_eV_per_angstrom": 0.147, "dopants": {"Nd": {"effective_coordination_number": 5.28, "oxygen_bond_angstrom": 2.413, "share_of_its_oxygens_on_Si": 0.45, "share_of_its_oxygens_on_Hf": 0.55}, "Sn": {"effective_coordination_number": 4.91, "oxygen_bond_angstrom": 2.043, "share_of_its_oxygens_on_Si": 0.25, "share_of_its_oxygens_on_Hf": 0.62}}, "Si_O_Si_bridges": 43, "oxygens_on_one_Si": 10, "O_O_bonds": 0}, "structure_from_the_learned_potentials": {"cell_angstrom": [10.5, 10.5, 30.0], "elements": "Si O Si O O O O Si Si Si O Si Si O O O O O Si O O O Si Si O O Si O O Si Si O Si O O O O O Si O O Si O O O O O Si Si O O O O Si Si O O O O O O Si Si O O O O Si O Si O O O Hf Hf O Hf Hf O Hf Hf O O O O O O O O O Hf Hf Hf O O O O O O O Hf Hf Hf Hf O O O O Hf O O O Hf O O Hf O O O O O Hf O O O O O Hf O O O O Hf O Hf Hf Hf Hf O O O O O Hf O Sn Sn O O Nd O O Nd O Sn O O O Sn O O Sn Sn O O O O", "tags": "11111001000011011001110101010110000100111000010100101100000111001011101122211121121121111122211112121112121211111212221211212212111211111211122111111111111111111111111", "positions_angstrom": [[6.364, 6.834, 9.838], [10.394, 8.315, 13.055], [1.775, 4.388, 10.815], [3.498, 1.1, 12.322], [7.311, 0.263, 10.14], [4.228, 0.771, 6.197], [3.615, 0.023, 8.552], [9.976, 6.057, 10.206], [8.544, 1.323, 6.313], [1.654, 8.799, 6.817], [7.317, 7.693, 6.294], [6.32, 3.353, 6.349], [8.522, 3.589, 10.918], [7.247, 2.996, 10.167], [10.498, 6.438, 8.738], [6.574, 5.994, 11.182], [9.248, 7.303, 10.912], [3.289, 8.769, 6.648], [4.272, 9.977, 7.167], [6.603, 8.399, 10.077], [1.966, 3.131, 11.792], [0.903, 5.009, 14.182], [1.027, 1.058, 6.028], [5.847, 2.905, 9.406], [3.034, 5.487, 8.214], [4.986, 1.817, 10.27], [7.544, 6.204, 6.937], [0.751, 0.867, 12.344], [8.376, 9.32, 8.177], [5.044, 1.23, 11.797], [3.254, 0.889, 16.099], [3.107, 3.1, 7.323], [0.102, 6.146, 7.159], [7.594, 2.522, 5.764], [7.888, 10.376, 5.897], [8.619, 0.818, 12.546], [9.104, 5.886, 6.63], [1.35, 9.315, 8.359], [2.076, 1.519, 11.676], [9.778, 0.093, 10.165], [8.944, 4.846, 10.038], [2.081, 4.222, 7.858], [1.308, 1.248, 7.634], [0.946, 4.78, 6.851], [2.177, 1.953, 5.25], [3.163, 5.242, 10.859], [8.712, 1.345, 7.958], [6.86, 9.545, 11.134], [7.343, 9.203, 6.897], [6.665, 4.953, 6.357], [5.993, 2.1, 12.75], [1.139, 9.95, 5.77], [5.584, 10.161, 11.944], [4.002, 5.494, 9.49], [8.544, 0.18, 9.081], [5.803, 9.532, 7.289], [6.145, 2.661, 7.828], [0.892, 7.412, 6.509], [7.179, 6.339, 8.516], [8.168, 3.86, 12.494], [1.477, 3.803, 9.314], [9.853, 1.024, 11.527], [2.012, 0.276, 8.745], [4.918, 3.121, 5.512], [0.64, 5.482, 11.189], [10.025, 1.533, 5.668], [1.942, 0.982, 10.16], [8.976, 7.77, 12.449], [5.06, 4.291, 9.43], [3.613, 2.255, 6.023], [4.776, 6.877, 9.463], [7.735, 8.853, 12.359], [2.004, 9.66, 22.901], [9.01, 7.989, 24.031], [0.27, 5.552, 22.423], [1.098, 4.391, 16.919], [9.047, 2.6, 21.795], [7.328, 5.329, 18.746], [9.019, 4.563, 22.928], [5.281, 6.516, 16.301], [5.538, 7.972, 20.215], [7.26, 6.744, 24.159], [0.336, 1.072, 21.609], [7.177, 1.07, 21.611], [5.508, 1.597, 23.605], [2.132, 7.059, 15.154], [5.834, 4.302, 19.563], [4.362, 4.771, 15.074], [0.089, 9.038, 20.501], [8.77, 7.154, 18.487], [3.751, 0.262, 23.438], [7.252, 0.261, 23.45], [5.507, 7.998, 24.024], [0.228, 1.531, 17.761], [3.652, 1.06, 21.588], [0.231, 6.348, 20.466], [3.767, 3.657, 21.306], [3.762, 9.184, 24.741], [10.366, 7.79, 16.134], [9.01, 1.593, 23.621], [0.254, 0.456, 19.6], [2.438, 8.221, 16.712], [1.908, 7.964, 20.262], [3.77, 5.556, 22.421], [7.33, 6.391, 20.535], [2.009, 1.597, 23.603], [7.008, 7.704, 16.327], [1.999, 7.09, 22.224], [5.715, 2.864, 16.564], [5.493, 9.75, 19.047], [8.974, 1.511, 19.94], [5.573, 6.756, 18.593], [2.02, 2.653, 21.783], [5.52, 4.57, 22.918], [9.001, 10.055, 18.27], [0.249, 0.259, 23.448], [5.501, 7.089, 22.219], [3.76, 6.742, 24.162], [1.986, 9.671, 19.014], [0.256, 9.179, 24.75], [3.348, 0.967, 17.753], [7.102, 0.561, 19.587], [7.25, 9.182, 24.75], [6.701, 3.295, 14.918], [2.019, 4.567, 22.92], [0.26, 6.738, 24.168], [5.426, 1.649, 19.872], [7.275, 5.554, 22.421], [7.341, 3.6, 21.449], [2.074, 4.328, 19.231], [1.497, 7.195, 18.394], [5.509, 9.662, 22.889], [2.029, 2.683, 17.858], [7.375, 9.07, 20.444], [3.771, 0.258, 19.641], [8.961, 7.869, 20.371], [5.547, 2.674, 21.726], [2.006, 7.992, 24.03], [8.129, 10.083, 15.77], [6.4, 4.854, 16.978], [0.257, 3.623, 21.383], [9.013, 7.086, 22.223], [9.004, 9.656, 22.904], [4.071, 5.034, 18.954], [4.389, 8.386, 16.489], [0.162, 6.836, 14.37], [8.967, 1.178, 16.787], [2.457, 10.018, 15.782], [9.755, 2.542, 10.931], [5.988, 9.309, 14.818], [5.542, 7.11, 14.35], [4.831, 1.074, 15.643], [6.187, 5.207, 13.229], [8.649, 6.599, 13.558], [8.692, 8.479, 16.934], [9.174, 4.535, 18.692], [1.945, 1.734, 19.769], [2.405, 2.261, 15.833], [7.866, 2.254, 13.686], [7.153, 1.756, 17.613], [3.742, 8.885, 20.621], [0.452, 5.414, 18.622], [2.434, 4.963, 15.484], [4.029, 3.417, 17.645], [3.46, 6.028, 17.196], [9.226, 2.162, 15.127], [3.646, 6.347, 20.464]]}, "structure_after_r2SCAN": {"cell_angstrom": [10.5, 10.5, 30.0], "elements": "Si O Si O O O O Si Si Si O Si Si O O O O O Si O O O Si Si O O Si O O Si Si O Si O O O O O Si O O Si O O O O O Si Si O O O O Si Si O O O O O O Si Si O O O O Si O Si O O O Hf Hf O Hf Hf O Hf Hf O O O O O O O O O Hf Hf Hf O O O O O O O Hf Hf Hf Hf O O O O Hf O O O Hf O O Hf O O O O O Hf O O O O O Hf O O O O Hf O Hf Hf Hf Hf O O O O O Hf O Sn Sn O O Nd O O Nd O Sn O O O Sn O O Sn Sn O O O O", "tags": "11111001000011011001110101010110000100111000010100101100000111001011101122211121121121111122211112121112121211111212221211212212111211111211122111111111111111111111111", "positions_angstrom": [[6.318, 6.874, 9.786], [10.306, 8.701, 12.802], [1.733, 4.426, 10.797], [3.413, 1.134, 12.369], [7.217, 0.334, 10.02], [4.228, 0.771, 6.197], [3.615, 0.023, 8.552], [9.936, 6.096, 10.188], [8.544, 1.323, 6.313], [1.654, 8.799, 6.817], [7.317, 7.693, 6.294], [6.32, 3.353, 6.349], [8.465, 3.665, 10.891], [7.249, 2.983, 10.128], [10.498, 6.438, 8.738], [6.522, 6.138, 11.186], [9.21, 7.386, 10.816], [3.289, 8.769, 6.648], [4.272, 9.977, 7.167], [6.559, 8.447, 9.902], [1.942, 3.174, 11.778], [0.896, 5.597, 14.019], [1.027, 1.058, 6.028], [5.837, 2.95, 9.401], [3.034, 5.487, 8.214], [4.949, 1.959, 10.37], [7.544, 6.204, 6.937], [0.688, 0.959, 12.358], [8.376, 9.32, 8.177], [4.938, 1.197, 11.799], [2.89, 1.769, 15.985], [3.107, 3.1, 7.323], [0.102, 6.146, 7.159], [7.594, 2.522, 5.764], [7.888, 10.376, 5.897], [8.566, 1.02, 12.62], [9.104, 5.886, 6.63], [1.35, 9.315, 8.359], [2.011, 1.561, 11.669], [9.693, 0.149, 10.245], [8.868, 4.923, 10.014], [2.081, 4.222, 7.858], [1.308, 1.248, 7.634], [0.946, 4.78, 6.851], [2.177, 1.953, 5.25], [3.115, 5.283, 10.836], [8.712, 1.345, 7.958], [6.701, 9.608, 10.947], [7.343, 9.203, 6.897], [6.665, 4.953, 6.357], [5.912, 1.659, 13.012], [1.139, 9.95, 5.77], [5.347, 10.105, 11.689], [3.984, 5.518, 9.494], [8.544, 0.18, 9.081], [5.803, 9.532, 7.289], [6.145, 2.661, 7.828], [0.892, 7.412, 6.509], [7.179, 6.339, 8.516], [7.99, 4.004, 12.412], [1.46, 3.811, 9.305], [9.776, 1.139, 11.575], [2.012, 0.276, 8.745], [4.918, 3.121, 5.512], [0.58, 5.5, 11.172], [10.025, 1.533, 5.668], [1.926, 0.976, 10.168], [8.926, 8.058, 12.254], [5.087, 4.354, 9.419], [3.613, 2.255, 6.023], [4.732, 6.912, 9.431], [7.65, 9.057, 12.155], [1.656, 10.599, 22.714], [8.662, 8.927, 23.844], [-0.077, 6.491, 22.236], [0.778, 5.312, 16.764], [8.69, 3.527, 21.605], [7.043, 6.189, 18.546], [8.672, 5.501, 22.742], [5.076, 7.316, 16.085], [5.198, 8.86, 19.995], [6.913, 7.682, 23.972], [-0.03, 2.02, 21.436], [6.819, 2.006, 21.431], [5.16, 2.535, 23.418], [1.98, 7.781, 14.914], [5.525, 5.183, 19.311], [4.3, 5.321, 15.036], [-0.285, 9.944, 20.358], [8.537, 8.032, 18.25], [3.403, 1.2, 23.251], [6.904, 1.199, 23.263], [5.16, 8.936, 23.838], [-0.096, 2.466, 17.657], [3.312, 2.009, 21.421], [-0.083, 7.287, 20.264], [3.43, 4.602, 21.119], [3.415, 10.122, 24.554], [10.128, 8.549, 15.871], [8.663, 2.531, 23.434], [-0.08, 1.362, 19.464], [2.178, 8.991, 16.423], [1.57, 8.907, 20.096], [3.423, 6.494, 22.234], [7.002, 7.299, 20.324], [1.662, 2.535, 23.416], [6.764, 8.576, 16.14], [1.651, 8.028, 22.038], [5.358, 3.754, 16.285], [5.118, 10.657, 18.854], [8.6, 2.39, 19.749], [5.281, 7.621, 18.363], [1.672, 3.604, 21.614], [5.173, 5.508, 22.731], [8.8, 10.887, 18.008], [-0.098, 1.197, 23.261], [5.153, 8.028, 22.032], [3.412, 7.68, 23.975], [1.617, 10.655, 18.993], [-0.092, 10.117, 24.563], [2.916, 1.868, 17.63], [6.713, 1.486, 19.401], [6.902, 10.12, 24.563], [6.464, 3.762, 14.644], [1.672, 5.505, 22.733], [-0.087, 7.676, 23.981], [5.066, 2.566, 19.703], [6.928, 6.492, 22.234], [6.987, 4.537, 21.271], [1.742, 5.278, 19.082], [1.269, 8.138, 18.193], [5.161, 10.6, 22.702], [1.66, 3.605, 17.769], [7.038, 9.977, 20.205], [3.423, 1.172, 19.5], [8.615, 8.766, 20.152], [5.2, 3.601, 21.561], [1.659, 8.931, 23.843], [7.747, 10.994, 15.55], [6.292, 5.693, 16.702], [-0.099, 4.562, 21.216], [8.665, 8.024, 22.036], [8.656, 10.595, 22.717], [3.757, 5.928, 18.78], [4.123, 9.188, 16.163], [0.1, 7.388, 14.253], [8.642, 2.049, 16.709], [2.122, 10.877, 15.665], [9.721, 2.647, 10.946], [5.66, 10.082, 14.631], [5.423, 7.745, 14.17], [4.462, 1.942, 15.571], [6.485, 5.822, 13.356], [8.624, 6.966, 13.472], [8.472, 9.341, 16.659], [8.898, 5.423, 18.568], [1.598, 2.696, 19.648], [2.079, 3.188, 15.684], [7.704, 2.466, 13.675], [6.828, 2.628, 17.463], [3.42, 9.794, 20.456], [0.14, 6.37, 18.425], [2.33, 5.507, 15.387], [3.677, 4.303, 17.485], [3.213, 6.825, 16.945], [9.074, 2.906, 15.035], [3.366, 7.28, 20.272]]}, "notes_on_the_results": {"known_limit": "Where our DFT code holds a lanthanide's 4f shell in the core, it uses pslibrary's PAW files with an added f projector. That projector was set by agreement with VASP, so a repeat in VASP isn't wholly independent. "}, "run_times": ["melt and quench of 2 cells with the learned potential PET-MAD, 64 runs (167 atoms): 2,183 to 5,127 s each on 4 vCPUs (AMD EPYC, Intel Xeon).", "r²SCAN relaxation in our DFT code, 128 runs (167 atoms): 126 to 1,354 s each on 16 vCPUs (AMD EPYC, Intel Xeon).", "HSE06 single point in our DFT code, 3 runs (167 atoms): 932 to 1,155 s each on 16 vCPUs (Intel Xeon)."]}